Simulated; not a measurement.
{"formula": "LiMn2I6", "space_group": "P-31m", "property": "band gap", "method": {"name": "HSE06, without phonons or spin–orbit coupling", "program": "dft", "known_error": "In our tests HSE06 and r²SCAN disagreed on which magnets are half-metals, as on Co₂MnSi and Co₂FeSi, and we have no test of one spin's gap against measurement."}, "notes": ["HSE06 exaggerates a metal's splitting of the spins, and can make a half-metal of one that really has no such gap, or no moments.", "The calculation keeps the crystal's symmetry, so it could miss a gap that needs orbitals or charges to order, or atoms to pair.", "The remaining notes are on the crystal's structure and ground state.", "r²SCAN+U+rVV10 can choose the wrong magnetic order, or give one to a crystal that really has none."], "caution": "The crystal's structure or ground state is in some doubt; see the notes after the results.", "structure": {"cell": {"a": 7.059, "c": 6.849}, "sites": [["Li", "1a", 0, 0, 0], ["Mn", "2c", "1/3", "2/3", 0], ["I", "6k", 0.3399, 0, 0.2444]], "relaxed_in": "r²SCAN+U+rVV10 (U = 1.7 eV on Mn)", "starting_structure": "a calculated one from the Alexandria database"}, "values": {"band_gap_eV": 0.0, "gap_of_one_spin_eV": 3.78, "sizes_of_the_largest_moments_within_atomic_spheres_μB": {"Mn": 4.52}}, "ground_state": {"method": "r²SCAN+U+rVV10", "program": "dft", "energy_above_hull_meV_per_atom": 42, "band_gap_eV": 0.0, "band_gap_with_spin_orbit_eV": 0.0, "magnetic_order": "ferromagnetic"}, "notes_on_the_results": {"notes": ["It is a half-metal in HSE06: the minority spin has a gap of 3.78 eV, with the Fermi level about 0.4 eV above the gap's lower edge.", "In r²SCAN+U+rVV10 it is a half-metal too.", "The remaining notes are on the crystal's structure and ground state.", "The crystal comes out as a metal with its U, which suits insulators: a U favours moments, and an order of charges or orbitals that would open a gap can be missed."]}, "run_times": {"this_property": ["HSE06 single point with band energies (9 atoms, 4×4×4 k-mesh, bands at 3 k-points, spin-polarised): 75 s on 16 vCPUs (Intel Xeon).", "HSE06 single point with band energies (9 atoms, 4×4×4 k-mesh, bands at 3 k-points, spin-polarised): 41 s on 32 vCPUs (Intel Xeon).", "PBEsol+U single point, 2 runs (9 atoms, 12 k-points, spin-polarised): 7 s each on 4 vCPUs (Intel Xeon).", "PBEsol+U search for the lowest filling of the orbitals (9 atoms, 12 k-points, spin-polarised, light settings): 7 s on 4 vCPUs (Intel Xeon).", "Together these used 43 vCPU-minutes."]}}